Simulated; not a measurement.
{"formula": "InAs", "space_group": "F-43m", "property": "point defect", "of": {"defect": "interstitial In"}, "method": {"name": "DD-RSH-CAM supercell at one k-point, with the atoms relaxed from where r²SCAN+rVV10 left them after a search in PBEsol, and corrected for its size, with r²SCAN+rVV10's changes of energy in a larger supercell of 128 atoms", "program": "VASP 6.6.1, with our DFT code for the band gap and the permittivities, and pydefect 0.10.1 for the correction", "known_error": "This sort of defect wasn't checked systematically, but donors' levels deeper than 0.1 eV were 0.4 eV from measured ones on average, and anion vacancies' 0.2 eV; those tests had no larger supercell and no relaxation in the hybrid."}, "notes": ["Those differ slightly, which adds to the error of any difference between the runs, and can by itself fail a check.", "Each charge's spin was chosen in PBEsol, at a k-point that splits degenerate levels, so a higher one may be the true one. Only the nearest neighbours are listed, so longer bonds may be left out."], "caution": "Some of these results are doubtful; see the notes after them.", "structure": {"cell": {"a": 6.082}, "sites": [["In", "4a", 0, 0, 0], ["As", "4c", 0.25, 0.25, 0.25]], "relaxed_in": "r²SCAN+rVV10", "starting_structure": "a measured one from the Crystallography Open Database"}, "values": {"host_band_gap_eV": 0.47, "stable_charges": null, "transition_levels": [{"charges": "+2/+1", "above_valence_band_eV": null, "below_conduction_band_eV": null}, {"charges": "+1/0", "above_valence_band_eV": null, "below_conduction_band_eV": null}]}, "ground_state": {"method": "r²SCAN+rVV10", "program": "our DFT code", "energy_above_hull_meV_per_atom": 0, "magnetic_order": "none"}, "notes_on_the_results": {"notes": ["Charges from +3 to +1 were calculated, in a supercell of 54 atoms whose images lie 12.9 Å apart. There, at one mean-value k-point, away from Γ, VASP relaxed eight defect structures with PBEsol, and then, with r²SCAN+rVV10, the best at each charge that the defect held. A relaxation stops, often at its first step in the second functional, once it is predicted to gain under 4 meV more in the first or 8 meV in the second, and that gain is counted. One that runs out of steps may have up to 50 meV left. The size correction (after Kumagai and Oba) uses a static permittivity of 14.9, from our DFT code's perturbation theory with r²SCAN. That functional gives this crystal a direct gap of only 0.15 eV, so the permittivity is a rough one, from a coarse k-mesh that avoids the points of high symmetry.", "VASP then relaxed the perfect cell and three of the defect's structures in DD-RSH-CAM, on the same lattice but without dispersion forces. The perfect cell's atoms hardly moved. The valence-band top is the perfect cell's highest level, moved by r²SCAN's step from its k-point to the true top, and the gap of 0.5 eV is DD-RSH-CAM's by our DFT code. DD-RSH-CAM's share of exact exchange falls from 100% at short range to 7% at long range, which is the inverse of the crystal's electronic permittivity, and is half way between at 0.4 Å.", "With r²SCAN+rVV10, VASP also relaxed the states that are stable or nearly so in a larger supercell, of 128 atoms whose images lie 17.2 Å apart, and corrected them likewise. That changed their energies by 0.00 eV at +2 and 0.00 eV at +1. DD-RSH-CAM wasn't run in that cell, and its energies at those charges are given the same changes.", "As the Fermi level rises through the gap, the defect's charge seems to go from +2 to +1, then 0. (+2/+1) isn't settled: at a charge of +1, a further electron may well be held like the one before it, but this method can't show by how much. (+1/0) isn't settled: at a charge of +1, a further electron may well be held like the one before it, but this method can't show by how much. It isn't known whether the defect can turn negative.", "Counting from the valence-band top, the study from r²SCAN+rVV10's energies, in HSE06's gap of 0.4 eV, has (+2/+1) not settled; (+1/0) not settled. Not all of that study's levels are settled.", "At a charge of +2, with one unpaired electron and 32% of the atoms' spin on one In, it has 4 As at 2.69 to 2.72 Å and 6 In at 3.17 to 3.21 Å.", "At a charge of +3 it can rearrange, but the best such structure that was found misses being stable by 0.47 eV where it comes nearest: it has 4 In at 2.95 Å and 6 As at 2.94 to 3.06 Å.", "The defect's own relaxation in DD-RSH-CAM gained 0.01 eV at +3, 0.01 eV at +2 and 0.01 eV at +1.", "These further numbers aren't settled. By DD-RSH-CAM's own states, at +3, +2 and +1, (+2/+1) lies 0.13 eV inside the conduction band.", "The remaining notes are on the crystal's structure and ground state.", "In r²SCAN+rVV10, a gap as narrow as this crystal's is often half the real one, or less."]}, "run_times": {"this_property": ["Our DFT code, r²SCAN DFPT permittivity and Born charges with their ground state (2 atoms, 9×9×9 k-mesh, 14×14×14 k-mesh for the density and further k-points of its own for the field's response): 18 s on 4 vCPUs (Intel Xeon).", "Our DFT code, RPA@r²SCAN dielectric matrix at one q-point with its ground state (2 atoms, 2×2×2 k-mesh, 505 empty bands, 150 eV screening cutoff): 3 s on 4 vCPUs (Intel Xeon).", "Our DFT code, DD-RSH-CAM single point (2 atoms, 7×7×7 k-mesh): 9 s on 16 vCPUs (Intel Xeon).", "Our DFT code, DD-RSH-CAM's screened stand-in single point with band energies, 2 runs (2 atoms, 7×7×7 k-mesh): 13 s (bands at 1 k-point) and 17 s (bands at 2 k-points) on 16 vCPUs (Intel Xeon).", "Our DFT code, r²SCAN single point, 2 runs (2 atoms): 2 s (6×6×6 k-mesh) and 6 s (9×9×9 k-mesh) on 4 vCPUs (AMD EPYC 9R45).", "Our DFT code, r²SCAN single point with band energies, 4 runs (2 atoms, 7×7×7 k-mesh): from 3 s (bands at 2 k-points) to 5 s (bands at 4 k-points) on 4 vCPUs, summing to 16 s.", "Our DFT code, HSE06 single point with band energies, 2 runs (2 atoms, 7×7×7 k-mesh): 5 s (bands at 1 k-point) and 17 s (bands at 2 k-points) on 16 vCPUs (AMD EPYC).", "Our DFT code, r²SCAN DFPT permittivity and Born charges with their ground state (2 atoms, 5×5×5 k-mesh): 16 s on 4 vCPUs (Intel Xeon Platinum 8488C).", "Our DFT code, r²SCAN DFPT Γ-point phonons with their ground state (2 atoms, 5×5×5 k-mesh): 31 s on 4 vCPUs (Intel Xeon Platinum 8259CL).", "pydefect, finite-size charge corrections, 16 runs: 2 to 6 s each on 4 vCPUs, summing to 40 s.", "Its runs, timed or not, include those on the perfect crystal, and the semilocal search for the defect's structures."]}}